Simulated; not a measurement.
{"title": "Co-reactant's ligand exchange, on α-cristobalite SiO₂(101) with 4.9 single silanols per nm²: first AlEt₃ monomer binds at O–H and loses Et as C₂H₆; and in this step H₂ replaces the grafted group's Et with H, releasing C₂H₆", "sort": "co-reactant's ligand exchange", "process": "Steps of this sort occur in a co-reactant's half-cycle of atomic layer deposition. These molecules and this surface are one of many combinations that were calculated for comparison, and need not be a working process.", "equation": "O–AlEt₂* + H₂ → O–AlHEt* + C₂H₆", "notation": "A star marks what is bound to the surface. The atoms before a grafted atom count the surface's hydrogens that its ligands have taken, and it may be bonded to more. Et is ethyl.", "surface": "α-cristobalite SiO₂(101) with 4.9 single silanols per nm², carrying the product of O–H* + AlEt₃ → O–AlEt₂* + C₂H₆. Its Al atom is bonded to one O and one OH of the face's own", "molecules": ["AlEt₃, triethylaluminium", "H₂, hydrogen", "C₂H₆, ethane"], "series": [{"series": "on α-cristobalite SiO₂(101) with 4.9 single silanols per nm²: first MEt₃ binds at O–H and loses Et as C₂H₆; and in this step H₂ replaces the grafted group's Et with H, releasing C₂H₆", "what_changes": "the central atom M", "here": "Al"}, {"series": "on α-cristobalite SiO₂(101) with 4.9 single silanols per nm²: first AlL₃ binds at O–H and loses L as HL; and in this step H₂ replaces the grafted group's L with H, releasing HL", "what_changes": "the ligand L", "here": "Et"}, {"series": "on α-cristobalite SiO₂(101) with 4.9 single silanols per nm²: first AlEt₃ monomer binds at O–H and loses Et as C₂H₆; and in this step HY replaces the grafted group's Et with Y, releasing C₂H₆", "what_changes": "the molecule HY", "here": "H₂"}], "method": {"slab": "The slab was cut from the bulk crystal, with two sheets of tetrahedra. Its lowest layers are held at the bulk's places, and their cut bonds are capped with H. Its top was annealed with the learned potential PET-MAD-S 1.6, and r²SCAN+rVV10 then chose among several forms. The cell has r²SCAN+rVV10's own lattice constants. For this record DFT relaxed all but the 40 held atoms of the slab's 126 (AlSi₃₂C₄H₂₅O₆₄), in a periodic cell of 12.86 by 12.86 Å at 99° (1.63 nm²) that is 25 Å high. Any DFT that went into making the slab beforehand, as for its lattice constants, was done in our DFT code, another plane-wave PAW code.", "dft": "Plane-wave PAW DFT in VASP 6.6.1, with a cutoff of 500 eV, the Γ point alone, Gaussian smearing of 0.01 eV and a dipole correction. Each gas is one molecule in a box, at the same cutoff. The PAW datasets are VASP's Al, C_GW_new, H_GW, O_GW_new and Si, whose projectors are applied in real space on slabs. Structures were converged on r²SCAN+rVV10's own forces, to 0.03 eV/Å unless a doubt says otherwise, by our optimiser, in which a learned potential only chooses the next point. Each energy is then a single point from a fresh start, with its total moment held at a whole number. Where a closed shell on a slab had orbitals that polarise easily, or a narrow gap, a start with opposed moments was tried too, and a triplet if that won, if the gap was narrow or, in r²SCAN+rVV10, if one atom had filled and empty levels close together. A molecule with a small gap was tried at other total moments. Other methods began from r²SCAN+rVV10's moments, and on a slab kept an open shell's total. The lowest state is given, and that search can miss a lower one. The values in HSE06-D3(BJ), rev-vdW-DF2 and RPBE are such single points on r²SCAN+rVV10's structures, and not those methods' own minima or saddles. RPBE has no dispersion term, so can put a state that dispersion binds, as it does a large adsorbed molecule, far too high. Short launches in RPBE start each run, seed its spins, and print the charges of r²SCAN+rVV10's orbitals, which they then hold still. Their energies and forces, of which VASP can warn, aren't used.", "search": "Paths were searched with the potential PET-MAD (PET-MAD-S 1.6, learned from r²SCAN without spin), with D3(BJ) added. From 2 choices of reacting atoms it relaxed 203 poses with the bonds half made, tried to climb from 15 of them to saddles, and drove the bonds from 20 other starts, and found 34 paths, repeats included. A second learned potential made 126 further searches for saddles and relaxed 200 poses of the adsorbed gas. The path that is given began as the second potential's proposal. 4 of the lowest paths were then tried in DFT. The record gives one that runs downhill from the gas if there is one, and otherwise the lowest, preferring those without side reactions. Each saddle has a negative curvature in DFT, and was followed down on both sides. A lower path, or another reaction altogether, may exist. Any barrier between the gas and the path's start wasn't searched for in DFT.", "clusters": "A value “on a cluster” is the slab's in HSE06-D3(BJ), plus the named method's less HSE06-D3(BJ)'s on C3H15AlO2Si, which is cut from each structure around the reacting atoms, with H on its 5 cut bonds. A gas is its own cluster. Those runs are PySCF's, all-electron and scalar-relativistic (X2C), with density fitting and no counterpoise correction. The functionals are in x2c-TZVPPall with added diffuse functions, and the VV10 and rVV10 terms are evaluated on densities that were converged without them. CCSD(T) is on restricted Hartree–Fock orbitals in x2c-TZVPPall, with a frozen core, and without the empty natural orbitals that MP2 and HSE06 hardly fill. MP2 adds those orbitals and the step to x2c-QZVPPall with diffuse functions, without extrapolating. Whatever the cluster leaves out, such as most of a molecule's binding by dispersion, stays the hybrid's. As a test of the cut, the change from r²SCAN+rVV10 to HSE06-D3(BJ) in the barrier differs by 0.00 eV between cluster and slab, or 0% of that value. In six other cases, ωB97M-V's values on a cluster lay a mean 0.07 eV (6%) from its values on the whole slab in our DFT code, mostly binding more, and 0.19 eV (25%) for one adsorption.", "zero_point_terms": "They are harmonic, from the vibrations of 16 atoms at and around the reacting bonds, with all the others held. Each is for r²SCAN+rVV10's own states, and needn't suit a method whose value is between others. DFT's are from central differences of 0.03 Å, which soften the turning of an X–H, so that a free H₂'s or HF's reads up to about 200i cm⁻¹. "}, "known_errors": ["This sort of step missed our check against measurements. Against 4 measured apparent activation energies, of silanes with silica's OH and of water with Al–CH₃, with zero-point terms added, r²SCAN+rVV10 was off by 0.27 eV on average (31% of their mean size), and too low in 2. On the same structures the error was 0.26 eV (30%) in HSE06-D3(BJ), 0.28 eV (33%) in rev-vdW-DF2, 0.48 eV (56%) in RPBE. Of 5 differences over 0.3 eV between those cases, r²SCAN+rVV10 had the right sign in 3, and was off by 0.45 eV (55%) on average. One reference was measured in supercritical CO₂, and one is our slope through two measured rates. No barrier of a metal precursor, or on a nitride, was checked. As a rough test of energies, one molecule's ligand exchanges in r²SCAN+rVV10 released this share of a whole cycle's measured heat, which includes the film's condensation: 72% for Al₂O₃. These checks, and any counts of repeated searches, are from calculations in our DFT code, another code. On our DFT code's structures for 81 cases, VASP's barriers and energies differed from that code's by a mean 0.016 eV in r²SCAN+rVV10 (1.4% of their mean size), by 0.009 eV or less in HSE06-D3(BJ) and RPBE (under 1%), and by 0.031 eV in rev-vdW-DF2 (3%). In the 38 quickest of 64 cases that were repeated whole, r²SCAN+rVV10's values differed by a median 0.013 eV (1%). But three of those searches ended with another path or site, and had values up to fourfold, or 1.5 eV, apart.", "In 97 random steps of this kind, searched with one potential, a second search with twice the tries found a path more than 0.1 eV lower, or one with no barrier, in 16, where barriers averaged 0.9 eV. Three slower ones hadn't ended, and neither search can find a mechanism that wasn't among its routes.", "In our DFT code, a finer k-mesh moved barriers and reaction energies by under 0.01 eV on average (under 1%), and by 0.17 eV at most.", "Energies are electronic ones, extrapolated to no smearing, with no zero-point, thermal or entropy terms and no spin–orbit coupling. They hold for this slab and coverage, and the slab's size wasn't varied for this case."], "doubts": ["Some of these results are doubtful; see the notes after them."], "reacting_bonds": {"site_and_mechanism": "at the grafted Al, with the molecule's hydrogen going straight to the Et", "bonds_to_form": ["H128–C121", "Al112–H127"], "bonds_to_break": ["H127–H128", "Al112–C121"]}, "outcome": "One saddle was found on the path.", "values": [{"quantity": "barrier", "definition": "The energy of the saddle less that of the path's start.", "eV": {"r²SCAN+rVV10": 1.56, "CCSD(T) on a cluster": 1.84, "HSE06-D3(BJ)": 1.58, "rev-vdW-DF2": 1.58, "RPBE": 1.4, "ωB97M-V on a cluster": 1.79}, "agreement": "The slab's 3 methods with dispersion span 0.02 eV, or 1% of r²SCAN+rVV10's value.", "zero_point_term_to_add_eV": {"r²SCAN+rVV10": 0.05}}, {"quantity": "saddle's energy from the gas", "definition": "The energy of the saddle less that of the reactants apart. It's negative where the saddle lies below the gas's level.", "eV": {"r²SCAN+rVV10": 1.49, "CCSD(T) on a cluster": 1.76, "HSE06-D3(BJ)": 1.49, "rev-vdW-DF2": 1.51, "RPBE": 1.43, "ωB97M-V on a cluster": 1.71}, "agreement": "The slab's 3 methods with dispersion agree on the sign, and span 0.02 eV, or 1% of r²SCAN+rVV10's value. RPBE, without dispersion, has the same sign as r²SCAN+rVV10.", "zero_point_term_to_add_eV": {"r²SCAN+rVV10": 0.09}}, {"quantity": "reverse barrier", "definition": "The energy of the saddle less that of the path's end.", "eV": {"r²SCAN+rVV10": 1.36, "CCSD(T) on a cluster": 1.63, "HSE06-D3(BJ)": 1.45, "rev-vdW-DF2": 1.37, "RPBE": 1.38, "ωB97M-V on a cluster": 1.63}, "agreement": "The slab's 3 methods with dispersion span 0.09 eV, or 7% of r²SCAN+rVV10's value.", "zero_point_term_to_add_eV": {"r²SCAN+rVV10": -0.1}}, {"quantity": "largest rise", "definition": "Each method's own largest rise from one state to a later one, between the reactants and the products, among the states that it calculated. In r²SCAN+rVV10 it's from the path's start to the saddle.", "eV": {"r²SCAN+rVV10": 1.56, "CCSD(T) on a cluster": 1.84, "HSE06-D3(BJ)": 1.58, "rev-vdW-DF2": 1.58, "RPBE": 1.43, "ωB97M-V on a cluster": 1.79}, "agreement": "The slab's 3 methods with dispersion span 0.02 eV, or 1% of r²SCAN+rVV10's value.", "zero_point_term_to_add_eV": {"r²SCAN+rVV10": 0.05}}, {"quantity": "adsorption energy", "definition": "The energy of the path's start less that of the reactants apart. It's negative where the gas binds, before it reacts. Only places near the reacting sites were searched.", "eV": {"r²SCAN+rVV10": -0.08, "CCSD(T) on a cluster": -0.08, "HSE06-D3(BJ)": -0.09, "rev-vdW-DF2": -0.08, "RPBE": 0.04, "ωB97M-V on a cluster": -0.08}, "agreement": "The slab's 3 methods with dispersion agree on the sign, and span 0.01 eV. RPBE, without dispersion, has the opposite sign to r²SCAN+rVV10.", "zero_point_term_to_add_eV": {"r²SCAN+rVV10": 0.03}}, {"quantity": "reaction energy", "definition": "The energy of the products apart less that of the reactants apart. It's negative where the step releases energy. The surface after was relaxed from this path's end, and may not be in its lowest form.", "eV": {"r²SCAN+rVV10": -0.23, "CCSD(T) on a cluster": -0.27, "HSE06-D3(BJ)": -0.27, "rev-vdW-DF2": -0.22, "RPBE": -0.59, "ωB97M-V on a cluster": -0.26}, "agreement": "The slab's 3 methods with dispersion agree on the sign, and span 0.05 eV, or 22% of r²SCAN+rVV10's value. RPBE, without dispersion, has the same sign as r²SCAN+rVV10.", "zero_point_term_to_add_eV": {"r²SCAN+rVV10": 0.2}}, {"quantity": "reaction energy to the lowest product found", "definition": "The same equation's energy, to the lowest product of a separate search over sites and conformers, which a learned potential proposed and DFT relaxed. No path to that product was calculated. This case's series take this value. Its route or site, before it relaxed: at the grafted Al, with the molecule's hydrogen going straight to the Et. In it Al112 is bonded to H127, O98, C121 and O104; H127 is bonded to Al112.", "eV": {"r²SCAN+rVV10": -0.39, "HSE06-D3(BJ)": -0.45, "rev-vdW-DF2": -0.39, "RPBE": -0.74}, "agreement": "The slab's 3 methods with dispersion agree on the sign, and span 0.06 eV, or 15% of r²SCAN+rVV10's value. RPBE, without dispersion, has the same sign as r²SCAN+rVV10."}, {"quantity": "reaction energy before anything leaves", "definition": "The energy of the path's end less that of the reactants apart.", "eV": {"r²SCAN+rVV10": 0.13, "CCSD(T) on a cluster": 0.13, "HSE06-D3(BJ)": 0.04, "rev-vdW-DF2": 0.14, "RPBE": 0.06, "ωB97M-V on a cluster": 0.08}, "agreement": "The slab's 3 methods with dispersion agree on the sign, and span 0.10 eV, or 77% of r²SCAN+rVV10's value. RPBE, without dispersion, has the same sign as r²SCAN+rVV10.", "zero_point_term_to_add_eV": {"r²SCAN+rVV10": 0.19}}, {"quantity": "desorption energy of what leaves", "definition": "The energy of the products apart less that of the path's end. It includes the surface's relaxation afterwards, and no barrier to it was searched for.", "eV": {"r²SCAN+rVV10": -0.36, "CCSD(T) on a cluster": -0.4, "HSE06-D3(BJ)": -0.31, "rev-vdW-DF2": -0.36, "RPBE": -0.65, "ωB97M-V on a cluster": -0.34}, "agreement": "The slab's 3 methods with dispersion agree on the sign, and span 0.05 eV, or 14% of r²SCAN+rVV10's value. RPBE, without dispersion, has the same sign as r²SCAN+rVV10.", "zero_point_term_to_add_eV": {"r²SCAN+rVV10": 0.0}}], "rate_constants": {"about": "log₁₀ of rates in s⁻¹ over one saddle at one site, by harmonic transition-state theory. Each takes its method's energies, and r²SCAN+rVV10's quantum vibrations of the atoms that the zero-point terms cover, with those under 50 cm⁻¹ raised to that. The spread is that of the methods with dispersion. It isn't the whole error, since tunnelling, other paths, anharmonic motion and the other atoms' entropy are left out. None is given where a barrier is too low for the theory, or from a molecule that the method binds by under 3kT. They haven't been checked against measurements, and aren't rates of growth or etching.", "tables": [{"of": "From the gas over the saddle. It's for a free site and an ideal gas at 1 Torr, and holds while adsorbed molecules mostly desorb again. None is given where they would mostly fill the site.", "rates": [{"celsius": 100, "log10_per_second": {"r²SCAN+rVV10": -15.7, "CCSD(T) on a cluster": -19.4, "HSE06-D3(BJ)": -15.8, "rev-vdW-DF2": -16.0, "RPBE": -15.0, "ωB97M-V on a cluster": -18.7}, "spread_in_decades": 3.7}, {"celsius": 200, "log10_per_second": {"r²SCAN+rVV10": -11.3, "CCSD(T) on a cluster": -14.2, "HSE06-D3(BJ)": -11.3, "rev-vdW-DF2": -11.5, "RPBE": -10.8, "ωB97M-V on a cluster": -13.7}, "spread_in_decades": 2.9}, {"celsius": 300, "log10_per_second": {"r²SCAN+rVV10": -8.4, "CCSD(T) on a cluster": -10.8, "HSE06-D3(BJ)": -8.5, "rev-vdW-DF2": -8.6, "RPBE": -8.0, "ωB97M-V on a cluster": -10.4}, "spread_in_decades": 2.4}, {"celsius": 400, "log10_per_second": {"r²SCAN+rVV10": -6.4, "CCSD(T) on a cluster": -8.5, "HSE06-D3(BJ)": -6.4, "rev-vdW-DF2": -6.6, "RPBE": -6.0, "ωB97M-V on a cluster": -8.1}, "spread_in_decades": 2.1}]}]}, "notes": ["HSE06-D3(BJ)'s exact exchange is on VASP's coarser grid (PRECFOCK = Fast). "], "states": {"about": "All of these are r²SCAN+rVV10's, unless a key names another method. An atom's number is its place in the cell, and a bonded neighbour is any atom within about 1.3 times the sum of the covalent radii, which at a saddle can be a mere contact. Energies count from the surface before the step, with any arriving gas far away. An imaginary wavenumber is from DFT's curvature along a direction that the optimiser's model gave, so its size is roughly a lower limit. Stiff vibrations are the harmonic ones above 1300 cm⁻¹, of the atoms around the reacting bonds alone. A slab's gap and edges are those of the whole thin slab at its k-points, surface states and underside included, so they aren't the material's own. Where a molecule has no bound empty level, its LUMO is a state of its box. The dipole is the whole cell's, and is positive where its positive end is on top. Bader's charges are from VASP's smooth valence density, in basins that critic2 found, and in tests lay up to 0.23 e from those of our DFT code (about 6% of Si's, and 10% of H's). ", "in_order": [{"state": "the surface before the step", "is": "a minimum", "lengths_Å": {"Al112–C121": 1.96}, "bonded_neighbours_Å": {"Al112": "O98 1.75, O104 2.01, C121 1.96, C114 1.97", "C121": "H125 1.10, H126 1.10, C120 1.54, Al112 1.96"}, "bader_charges_e": {"Al112": 2.36, "C121": -0.67}, "gap_eV": {"r²SCAN+rVV10": 4.27, "HSE06-D3(BJ)": 5.11}, "band_edges_from_the_vacuum_eV": {"r²SCAN+rVV10": {"highest_filled": -5.91, "lowest_empty": -1.64}, "HSE06-D3(BJ)": {"highest_filled": -6.53, "lowest_empty": -1.42}}, "dipole_e_Å": -0.14}, {"state": "the arriving gas", "is": "a molecule of H₂", "lengths_Å": {"H127–H128": 0.74}, "stiff_vibrations_per_cm": [4388], "bonded_neighbours_Å": {"H127": "H128 0.74", "H128": "H127 0.74"}, "bader_charges_e": {"H127": 0.0, "H128": 0.0}, "homo_lumo_gap_eV": {"r²SCAN+rVV10": 10.86, "HSE06-D3(BJ)": 11.46}}, {"state": "the path's start", "is": "a minimum", "energy_eV": -0.08, "lengths_Å": {"H128–C121": 4.26, "Al112–H127": 4.0, "H127–H128": 0.75, "Al112–C121": 1.96}, "bonded_neighbours_Å": {"Al112": "O98 1.75, O104 2.01, C121 1.96, C114 1.97", "C121": "H125 1.10, H126 1.10, C120 1.54, Al112 1.96", "H127": "H128 0.75", "H128": "H127 0.75"}, "bader_charges_e": {"Al112": 2.36, "C121": -0.62, "H127": 0.01, "H128": -0.01, "sum over the atoms from the gas": 0.0}, "gap_eV": {"r²SCAN+rVV10": 4.3, "HSE06-D3(BJ)": 5.14}, "dipole_e_Å": -0.14}, {"state": "the saddle", "is": "a saddle", "energy_eV": 1.49, "lengths_Å": {"H128–C121": 1.48, "Al112–H127": 1.77, "H127–H128": 1.06, "Al112–C121": 2.1}, "angles_deg": {"H127–H128–C121": 163, "Al112–C121–H128": 51, "H128–H127–Al112": 65, "C121–Al112–H127": 81}, "imaginary_wavenumber_per_cm": 1231, "bonded_neighbours_Å": {"Al112": "H128 1.64, H127 1.77, O98 1.71, C114 1.95, C121 2.10", "C121": "H126 1.09, H125 1.10, C120 1.53, Al112 2.10", "H127": "Al112 1.77", "H128": "Al112 1.64"}, "bader_charges_e": {"Al112": 2.36, "C121": -0.49, "H127": -0.46, "H128": 0.11}, "gap_eV": {"r²SCAN+rVV10": 4.72, "HSE06-D3(BJ)": 5.41}, "dipole_e_Å": 0.15, "other_bonds_since_the_reactants": "Al112–H128 formed, and O104–Al112 parted"}, {"state": "the path's end", "is": "a minimum", "energy_eV": 0.13, "lengths_Å": {"H128–C121": 1.1, "Al112–H127": 1.58, "H127–H128": 2.49, "Al112–C121": 2.7}, "bonded_neighbours_Å": {"Al112": "H127 1.58, O98 1.71, C114 1.96", "C121": "H126 1.09, H128 1.10, H125 1.10, C120 1.52", "H127": "Al112 1.58", "H128": "C121 1.10"}, "bader_charges_e": {"Al112": 2.3, "C121": 0.02, "H127": -0.71, "H128": -0.1}, "gap_eV": {"r²SCAN+rVV10": 5.2, "HSE06-D3(BJ)": 6.0}, "dipole_e_Å": 0.16, "other_bonds_since_the_reactants": "O104–Al112 parted"}, {"state": "the surface after the step", "is": "a minimum", "lengths_Å": {"Al112–H127": 1.59}, "stiff_vibrations_per_cm": [1464, 1910, 2950, 3001, 3536], "bonded_neighbours_Å": {"Al112": "H127 1.59, O98 1.75, O104 1.99, C114 1.97", "H127": "Al112 1.59"}, "bader_charges_e": {"Al112": 2.34, "H127": -0.72}, "gap_eV": {"r²SCAN+rVV10": 4.74, "HSE06-D3(BJ)": 5.59}, "band_edges_from_the_vacuum_eV": {"r²SCAN+rVV10": {"highest_filled": -6.44, "lowest_empty": -1.7}, "HSE06-D3(BJ)": {"highest_filled": -7.06, "lowest_empty": -1.47}}, "dipole_e_Å": -0.22}, {"state": "the leaving gas", "is": "a molecule of C₂H₆", "lengths_Å": {"H128–C121": 1.09}, "bonded_neighbours_Å": {"C121": "H126 1.09, H128 1.09, H125 1.09, C120 1.52", "H128": "C121 1.09"}, "bader_charges_e": {"C121": 0.1, "H128": -0.01}, "homo_lumo_gap_eV": {"r²SCAN+rVV10": 8.33, "HSE06-D3(BJ)": 8.75}}]}, "structures": {"about": "Positions in Å of the reacting groups and the atoms that hold them, with the vacuum along +z. The slab is periodic in its plane, so two bonded atoms may be printed a cell apart. The minima and saddles are r²SCAN+rVV10's.", "the path's start": "O98 1.61 11.33 13.83; O104 4.58 11.38 14.03; Al112 2.86 11.48 15.05; C114 3.10 13.28 15.82; C120 2.28 8.65 15.74; C121 3.00 9.91 16.23; H122 2.31 7.83 16.47; H123 1.22 8.85 15.52; H124 2.73 8.27 14.82; H125 4.05 9.68 16.45; H126 2.58 10.21 17.21; H127 -0.99 12.39 15.66; H128 -0.45 12.19 15.18", "the saddle": "O98 1.32 11.24 13.87; O104 4.78 11.60 14.20; Al112 2.00 11.34 15.43; C114 2.72 12.98 16.21; C120 2.22 8.12 15.90; C121 2.88 9.51 15.95; H122 2.96 7.34 15.72; H123 1.70 7.89 16.83; H124 1.48 8.07 15.09; H125 3.46 9.63 15.03; H126 3.58 9.60 16.78; H127 0.78 10.76 16.57; H128 1.62 10.12 16.45", "the path's end": "O98 1.25 11.24 13.87; O104 4.87 11.52 14.19; Al112 1.40 11.48 15.55; C114 2.57 12.91 16.19; C120 2.15 8.04 15.78; C121 2.94 9.31 16.02; H122 2.64 7.43 15.01; H123 2.09 7.44 16.69; H124 1.13 8.25 15.45; H125 3.03 9.91 15.10; H126 3.98 9.12 16.32; H127 0.25 10.86 16.44; H128 2.51 9.90 16.84"}, "notes_on_the_results": {"doubts": ["The products apart lie below the path's end, so the surface or the molecule has rearranged, and the desorption energy is no plain binding energy."]}, "run_times": ["search for the lowest product with the learned potential PET-MAD and D3(BJ), 2 runs (128 to 134 atoms): 287 to 576 s each on 16 vCPUs (AMD EPYC, Intel Xeon).", "first guesses at the step's saddles with the learned potential PET-MAD and D3(BJ), 2 runs (128 to 134 atoms): 384 to 420 s each on 16 vCPUs (AMD EPYC).", "relaxations with a learned potential, and not DFT, 3 runs (120 to 128 atoms): 21 to 60 s each on one shared H100.", "checks of the proposed structures with the learned potential PET-MAD and D3(BJ), 3 runs (128 to 134 atoms): 58 to 317 s each on 8 vCPUs (AMD EPYC, Intel Xeon).", "search for the step's paths with the learned potential PET-MAD and D3(BJ) (128 atoms): 5,198 s on 16 vCPUs (AMD EPYC).", "searches for saddles and their ends with a learned potential, and not DFT, 3 runs (128 atoms): 13 to 95 s each on one shared H100.", "single points of a molecule or a capped cluster in HSE06-D3(BJ), ωB97M-V, r²SCAN+rVV10, in a triple-zeta basis, in PySCF, 7 runs (2 to 22 atoms): 5 to 185 s each on 8 vCPUs (Intel Xeon).", "CCSD(T) of a molecule or a capped cluster in a triple-zeta basis, with MP2 in a quadruple-zeta one, in PySCF, 4 runs (20 to 22 atoms): 271 to 307 s each on 16 vCPUs (AMD EPYC, Intel Xeon).", "CCSD(T) of a molecule or a capped cluster in a triple-zeta basis, with MP2 in a quadruple-zeta one, in PySCF, 3 runs (2 to 14 atoms): 5 to 86 s each on 8 vCPUs (Intel Xeon)."]}